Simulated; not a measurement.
{"formula": "ScO", "space_group": "P6_3/mmc", "property": "band gap", "method": {"name": "HSE06, without phonons or spin–orbit coupling", "program": "dft", "known_error": "In our tests HSE06 closed several narrow gaps, of up to 0.3 eV, and an optical one of 0.75 eV. A zero can also be false where the real crystal has a lower symmetry."}, "notes": ["The calculation keeps the crystal's symmetry, so it could miss a gap that needs orbitals or charges to order, or atoms to pair."], "structure": {"cell": {"a": 3.097, "c": 5.323}, "sites": [["Sc", "2c", "1/3", "2/3", 0.25], ["O", "2a", 0, 0, 0]], "relaxed_in": "r²SCAN", "starting_structure": "a calculated one from the Alexandria database"}, "values": {"band_gap_eV": 0.0}, "ground_state": {"method": "r²SCAN", "program": "dft", "energy_above_hull_meV_per_atom": 83, "band_gap_eV": 0.0, "magnetic_order": "none"}, "run_times": {"this_property": ["HSE06 single point with band energies (4 atoms, 405 k-points, bands at 4 k-points): 28 s on 16 vCPUs (AMD EPYC)."]}}